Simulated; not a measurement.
{"material": "amorphous Ti₁O₁.₇₁N₀.₁₉ on InGaAs₂", "family": "amorphous insulators on silicon, germanium and other cubic channels", "design": {"channel": "InGaAs2", "host": "Ti", "guest": null, "share": 0.5, "nitrogen": 0.1}, "what": "one periodic stack of amorphous Ti₁O₁.₇₁N₀.₁₉ and InGaAs₂(001), with two interfaces", "formula": "Ga24In24Ti50As40N10O97", "method": "A stack is periodic, with two abrupt interfaces on InGaAs₂(001), and has no native oxide, interlayer, hydrogen or fixed charge. Both of the channel's faces end in Ga and In. The insulator has just enough extra anions to take the electrons of the faces' cut bonds. The channel is an unstrained, ordered cell of eight atoms, and not a random alloy. The insulator was melted and quenched between the faces by the learned potential PET-MAD, with every mass set to 25 u, under restraints that keep the channel whole, its back bonds free of anions, the anions apart and the film unpolarised. Then r²SCAN relaxed it for up to about eight steps at one k-point, with the channel's inner planes held, and lined up the two sides by the potentials at their atoms. The insulator's edges are medians over 6 cells of the glass alone, which PET-MAD quenched and r²SCAN relaxed. They are from PBE0 with 1/ε∞ of exact exchange, in one snapshot of PET-MAD's zero-point and 300 K vibrations. The channel's edges are HSE06's at r²SCAN's lattice, with the valence edge raised as spin–orbit coupling raises r²SCAN's. The code is our DFT code, but for the channel's lattice and spin–orbit shift and the glass's ε∞, which are VASP's.", "check_against_measurements": {"summary": "This method failed its check, against internal photoemission from one group on 12 channels and photoemission from seven groups on silicon. Between channels, a change in the insulator's conduction edge over the channel's valence edge was 0.68 eV off (root mean square), where 0.5 was allowed and predicting no change gives 0.70. A change of insulator was 0.69 eV off for electrons, against 0.64, and 0.87 for holes, against 0.92. Without silica, both were about twice as far off as predicting no change. Against internal photoemission, the conduction edges of insulators other than silica lay 0.5 eV too low on silicon, on average, and 0.5 eV too high on germanium. Barriers for holes were 0.7 eV too high on average, and Al₂O₃'s and HfO₂'s on silicon 0.9 to 2.3 eV too high. Nine of the alloy channels weren't compared, SiGe among them. The channel's gap, which the barrier for electrons subtracts, is unchecked, as are the density, the permittivity and the bonds.", "properties": {}}, "caveats": ["The potential feels no long-range field, and it sets where the ions near the interface end up, and so the interface's dipole. Melting eight pairs again in r²SCAN moved their mean barriers by up to 0.7 eV, and the standard errors leave that out.", "A stack has a gap if r²SCAN gives it over 0.3 eV at its one k-point. The others are averaged in, and the mean is unsound if they are the majority.", "By our own rule, a cell is partly crystallised if its cations' strongest Bragg peak is over half a perfect crystal's. Glassy ones have 0.15 to 0.4 of it, and some lie between.", "The hybrid's gaps of these glasses can miss those of real films by about 2 eV either way. Silica's is 9.9 eV against a measured 8.9 (Afanas'ev and Stesmans, 2000)."], "this_stack": {"electron_barrier_ev": 1.574, "hole_barrier_ev": 1.816, "r2scan_gap_at_one_k_point_ev": 1.418}, "mean_of_all_stacks": {"electron_barrier_ev": 1.251, "hole_barrier_ev": 2.14, "percent_with_a_gap": 100.0}, "partly_crystallised": false, "strongest_bragg_peak_of_the_cations": 0.188, "mean_atom_of_the_channel_faces": {"bonds_to_insulator_anions": 2.188, "bonds_to_insulator_cations": 0.188, "bonds_along_the_face": 0.0, "share_with_under_four_bonds": 0.0}, "largest_force_left_ev_angstrom": 0.093, "quench_ps": 14.1, "structure_from_learned_potential": {"lattice_angstrom": [[11.782, 0.0, 0.0], [0.0, 11.782, 0.0], [0.0, 0.0, 32.617]], "sites_fractional": [["Ga", 0.9994, 0.0359, 0.4592], ["In", 0.307, 0.2942, 0.4465], ["Ga", 0.0259, 0.552, 0.4509], ["In", 0.2405, 0.7409, 0.4615], ["Ga", 0.5253, 0.0033, 0.4474], ["In", 0.7226, 0.2403, 0.4668], ["Ga", 0.4935, 0.5123, 0.4272], ["In", 0.7073, 0.703, 0.463], ["As", 0.1237, 0.3866, 0.4124], ["As", 0.4017, 0.1304, 0.4047], ["As", 0.12, 0.8921, 0.416], ["As", 0.3654, 0.6476, 0.4005], ["As", 0.6282, 0.3695, 0.4024], ["As", 0.8819, 0.1498, 0.4112], ["As", 0.6183, 0.8549, 0.4074], ["As", 0.883, 0.6491, 0.4086], ["Ga", 0.0032, 0.2572, 0.3638], ["In", 0.2521, 0.0025, 0.3641], ["Ga", 0.004, 0.7671, 0.3646], ["In", 0.2463, 0.4991, 0.3597], ["Ga", 0.5093, 0.2536, 0.3583], ["In", 0.7563, 0.004, 0.3658], ["Ga", 0.5004, 0.7544, 0.3586], ["In", 0.7625, 0.5084, 0.3622], ["As", 0.1151, 0.125, 0.3161], ["As", 0.385, 0.375, 0.3161], ["As", 0.1151, 0.625, 0.3161], ["As", 0.385, 0.875, 0.3161], ["As", 0.6151, 0.125, 0.3161], ["As", 0.885, 0.375, 0.3161], ["As", 0.6151, 0.625, 0.3161], ["As", 0.885, 0.875, 0.3161], ["Ga", 0.0, 0.0, 0.2709], ["In", 0.25, 0.25, 0.2709], ["Ga", 0.0, 0.5, 0.2709], ["In", 0.25, 0.75, 0.2709], ["Ga", 0.5, 0.0, 0.2709], ["In", 0.75, 0.25, 0.2709], ["Ga", 0.5, 0.5, 0.2709], ["In", 0.75, 0.75, 0.2709], ["As", 0.1151, 0.375, 0.2258], ["As", 0.385, 0.125, 0.2258], ["As", 0.1151, 0.875, 0.2258], ["As", 0.385, 0.625, 0.2258], ["As", 0.6151, 0.375, 0.2258], ["As", 0.885, 0.125, 0.2258], ["As", 0.6151, 0.875, 0.2258], ["As", 0.885, 0.625, 0.2258], ["Ga", 0.0, 0.25, 0.1806], ["In", 0.25, 0.0, 0.1806], ["Ga", 0.0, 0.75, 0.1806], ["In", 0.25, 0.5, 0.1806], ["Ga", 0.5, 0.25, 0.1806], ["In", 0.75, 0.0, 0.1806], ["Ga", 0.5, 0.75, 0.1806], ["In", 0.75, 0.5, 0.1806], ["As", 0.1151, 0.125, 0.1355], ["As", 0.385, 0.375, 0.1355], ["As", 0.1151, 0.625, 0.1355], ["As", 0.385, 0.875, 0.1355], ["As", 0.6151, 0.125, 0.1355], ["As", 0.885, 0.375, 0.1355], ["As", 0.6151, 0.625, 0.1355], ["As", 0.885, 0.875, 0.1355], ["Ga", 0.9946, 0.0042, 0.0908], ["In", 0.2499, 0.2515, 0.0921], ["Ga", 0.9963, 0.5051, 0.0895], ["In", 0.2478, 0.7533, 0.0904], ["Ga", 0.4961, 0.005, 0.0908], ["In", 0.7428, 0.256, 0.0906], ["Ga", 0.4973, 0.5058, 0.0909], ["In", 0.7515, 0.748, 0.0906], ["As", 0.1146, 0.3752, 0.0468], ["As", 0.3874, 0.1343, 0.0452], ["As", 0.1179, 0.8851, 0.0466], ["As", 0.3825, 0.6299, 0.0447], ["As", 0.6138, 0.3877, 0.0458], ["As", 0.8647, 0.1182, 0.0469], ["As", 0.6125, 0.8765, 0.0462], ["As", 0.8853, 0.6322, 0.0419], ["Ga", 0.9934, 0.2406, 0.0094], ["In", 0.2254, 0.0393, 0.0038], ["Ga", 0.9954, 0.7752, 0.9997], ["In", 0.2677, 0.4805, 0.0035], ["Ga", 0.4934, 0.2708, 0.0014], ["In", 0.7632, 0.9605, 0.9974], ["Ga", 0.5107, 0.7486, 0.001], ["In", 0.7371, 0.5171, 0.9982], ["O", 0.1349, 0.6932, 0.8808], ["O", 0.548, 0.2562, 0.4978], ["O", 0.2896, 0.0698, 0.9468], ["Ti", 0.1516, 0.0631, 0.809], ["Ti", 0.885, 0.3915, 0.9255], ["O", 0.6771, 0.7424, 0.6992], ["O", 0.3144, 0.2014, 0.5006], ["Ti", 0.1133, 0.5954, 0.9245], ["Ti", 0.2835, 0.664, 0.7606], ["O", 0.9174, 0.3477, 0.5441], ["O", 0.8223, 0.7645, 0.7765], ["Ti", 0.825, 0.2893, 0.6262], ["Ti", 0.5416, 0.6462, 0.9262], ["O", 0.4211, 0.6688, 0.7362], ["Ti", 0.0712, 0.4628, 0.7637], ["O", 0.6799, 0.8405, 0.5076], ["O", 0.8794, 0.9459, 0.4793], ["O", 0.5173, 0.0669, 0.7937], ["O", 0.1294, 0.1242, 0.864], ["O", 0.2452, 0.042, 0.5536], ["O", 0.7284, 0.0033, 0.7748], ["O", 0.4595, 0.0984, 0.6398], ["Ti", 0.476, 0.1484, 0.5272], ["Ti", 0.6827, 0.1424, 0.7956], ["Ti", 0.012, 0.2196, 0.7344], ["O", 0.4935, 0.7744, 0.6617], ["O", 0.4794, 0.9164, 0.726], ["Ti", 0.6386, 0.433, 0.6511], ["Ti", 0.067, 0.6732, 0.5434], ["Ti", 0.7576, 0.9867, 0.5052], ["N", 0.3677, 0.6457, 0.6031], ["O", 0.7618, 0.267, 0.904], ["O", 0.2446, 0.7451, 0.6564], ["N", 0.8824, 0.0508, 0.9056], ["O", 0.2645, 0.8906, 0.8774], ["Ti", 0.9422, 0.1939, 0.5428], ["O", 0.7647, 0.6308, 0.5217], ["N", 0.4266, 0.1594, 0.7183], ["O", 0.0492, 0.1065, 0.7728], ["O", 0.0707, 0.9969, 0.6029], ["O", 0.9046, 0.3249, 0.7477], ["O", 0.2256, 0.2328, 0.8085], ["O", 0.6154, 0.7285, 0.8895], ["O", 0.6003, 0.2056, 0.968], ["O", 0.9964, 0.5001, 0.9177], ["Ti", 0.5666, 0.8741, 0.9072], ["O", 0.0587, 0.6329, 0.6368], ["N", 0.108, 0.6444, 0.489], ["Ti", 0.3334, 0.1023, 0.6725], ["O", 0.906, 0.4732, 0.4746], ["Ti", 0.9921, 0.0169, 0.9463], ["O", 0.9761, 0.5841, 0.7689], ["O", 0.7704, 0.7317, 0.6078], ["O", 0.7854, 0.9448, 0.5623], ["Ti", 0.4106, 0.0325, 0.751], ["Ti", 0.4957, 0.0703, 0.851], ["O", 0.9155, 0.3289, 0.9736], ["Ti", 0.2147, 0.6036, 0.6216], ["Ti", 0.9855, 0.0419, 0.6474], ["O", 0.3459, 0.3743, 0.7155], ["Ti", 0.3746, 0.7912, 0.6275], ["O", 0.6044, 0.6281, 0.979], ["O", 0.1556, 0.5398, 0.5719], ["O", 0.8219, 0.1733, 0.821], ["Ti", 0.7283, 0.0169, 0.6089], ["Ti", 0.5086, 0.603, 0.5854], ["O", 0.9837, 0.1697, 0.6824], ["O", 0.2987, 0.988, 0.7957], ["O", 0.8459, 0.9895, 0.6446], ["O", 0.2473, 0.3563, 0.8831], ["O", 0.059, 0.9359, 0.6822], ["O", 0.5337, 0.3397, 0.6343], ["Ti", 0.043, 0.422, 0.5746], ["O", 0.8695, 0.6044, 0.6927], ["O", 0.3183, 0.7317, 0.8105], ["O", 0.7024, 0.8986, 0.9383], ["O", 0.587, 0.5656, 0.4705], ["Ti", 0.1356, 0.2951, 0.8516], ["O", 0.0944, 0.9232, 0.8265], ["O", 0.5592, 0.7367, 0.5654], ["Ti", 0.2817, 0.3551, 0.7708], ["N", 0.1444, 0.3083, 0.738], ["O", 0.3805, 0.7707, 0.5003], ["Ti", 0.4695, 0.8462, 0.5324], ["Ti", 0.5341, 0.7728, 0.7261], ["O", 0.4687, 0.9904, 0.5025], ["O", 0.1617, 0.7841, 0.5685], ["N", 0.6548, 0.2556, 0.7569], ["Ti", 0.5373, 0.1933, 0.6088], ["Ti", 0.8177, 0.9061, 0.8971], ["Ti", 0.2424, 0.0427, 0.8974], ["O", 0.8121, 0.1488, 0.5177], ["O", 0.9567, 0.5474, 0.5541], ["N", 0.2248, 0.5109, 0.7712], ["O", 0.3833, 0.878, 0.5774], ["Ti", 0.0868, 0.8376, 0.8739], ["O", 0.1981, 0.772, 0.7352], ["O", 0.0697, 0.124, 0.9804], ["O", 0.3819, 0.3598, 0.9749], ["Ti", 0.5522, 0.4288, 0.502], ["O", 0.725, 0.9044, 0.8532], ["Ti", 0.3428, 0.8687, 0.8307], ["Ti", 0.5032, 0.3012, 0.735], ["Ti", 0.3688, 0.4016, 0.9167], ["Ti", 0.6069, 0.2087, 0.9127], ["O", 0.1182, 0.2847, 0.5616], ["Ti", 0.2163, 0.3602, 0.6862], ["O", 0.782, 0.3586, 0.6766], ["O", 0.6111, 0.1784, 0.8488], ["N", 0.479, 0.7909, 0.9451], ["O", 0.5922, 0.7914, 0.7782], ["O", 0.2389, 0.4743, 0.6471], ["O", 0.073, 0.4739, 0.701], ["Ti", 0.8348, 0.4845, 0.5206], ["O", 0.2417, 0.2211, 0.6614], ["N", 0.9199, 0.8988, 0.9736], ["O", 0.9797, 0.2873, 0.8833], ["O", 0.7092, 0.391, 0.5069], ["O", 0.0702, 0.3923, 0.8161], ["O", 0.4358, 0.3356, 0.7829], ["O", 0.5111, 0.4806, 0.5503], ["N", 0.0536, 0.1245, 0.5047], ["Ti", 0.9785, 0.5319, 0.6633], ["O", 0.2745, 0.9463, 0.6407], ["O", 0.5909, 0.0944, 0.5651], ["O", 0.5589, 0.0494, 0.9058], ["O", 0.9361, 0.7663, 0.5457], ["O", 0.4172, 0.423, 0.4679], ["O", 0.917, 0.1711, 0.5989], ["O", 0.4265, 0.2275, 0.5705], ["O", 0.9719, 0.4024, 0.6249], ["O", 0.7673, 0.4812, 0.9382], ["O", 0.083, 0.6837, 0.9678], ["Ti", 0.7497, 0.3696, 0.7349], ["Ti", 0.1941, 0.8754, 0.6913], ["O", 0.4867, 0.3016, 0.9053], ["Ti", 0.7189, 0.8624, 0.7961], ["O", 0.4825, 0.9035, 0.854], ["O", 0.6613, 0.0658, 0.4675], ["O", 0.4477, 0.5317, 0.9087], ["O", 0.6413, 0.9114, 0.6308], ["O", 0.1062, 0.9449, 0.9194], ["Ti", 0.7888, 0.7695, 0.5545], ["Ti", 0.8427, 0.63, 0.7477], ["O", 0.6022, 0.583, 0.6327], ["O", 0.5957, 0.4172, 0.7073], ["O", 0.2723, 0.0019, 0.7147], ["O", 0.7399, 0.3927, 0.6034], ["Ti", 0.866, 0.1868, 0.8731], ["O", 0.9368, 0.8146, 0.8847], ["O", 0.7536, 0.5084, 0.7604], ["Ti", 0.6528, 0.7562, 0.6451], ["Ti", 0.2, 0.9301, 0.587], ["Ti", 0.1879, 0.1688, 0.5307], ["O", 0.3559, 0.1075, 0.8668], ["O", 0.7035, 0.1737, 0.6269], ["O", 0.2382, 0.5114, 0.9422]]}, "structure_after_r2scan": {"lattice_angstrom": [[11.782, 0.0, 0.0], [0.0, 11.782, 0.0], [0.0, 0.0, 32.617]], "sites_fractional": [["Ga", 0.9847, 0.0167, 0.4583], ["In", 0.301, 0.2893, 0.4467], ["Ga", 0.0242, 0.5474, 0.4488], ["In", 0.246, 0.7289, 0.4622], ["Ga", 0.5137, 0.9958, 0.4454], ["In", 0.7133, 0.231, 0.4625], ["Ga", 0.4884, 0.508, 0.4258], ["In", 0.6948, 0.7006, 0.4628], ["As", 0.1188, 0.3792, 0.4117], ["As", 0.3955, 0.1279, 0.4036], ["As", 0.1173, 0.8816, 0.417], ["As", 0.3625, 0.6436, 0.3988], ["As", 0.6236, 0.3667, 0.4006], ["As", 0.8773, 0.142, 0.4102], ["As", 0.6138, 0.8507, 0.4065], ["As", 0.8796, 0.6506, 0.409], ["Ga", 0.9998, 0.2524, 0.3635], ["In", 0.2466, 0.998, 0.3646], ["Ga", 0.0036, 0.7624, 0.3643], ["In", 0.2417, 0.4934, 0.3597], ["Ga", 0.5046, 0.25, 0.3577], ["In", 0.7522, 0.9994, 0.3656], ["Ga", 0.4977, 0.7508, 0.3577], ["In", 0.7623, 0.5076, 0.3629], ["As", 0.1151, 0.125, 0.3161], ["As", 0.385, 0.375, 0.3161], ["As", 0.1151, 0.625, 0.3161], ["As", 0.385, 0.875, 0.3161], ["As", 0.6151, 0.125, 0.3161], ["As", 0.885, 0.375, 0.3161], ["As", 0.6151, 0.625, 0.3161], ["As", 0.885, 0.875, 0.3161], ["Ga", 0.0, 0.0, 0.2709], ["In", 0.25, 0.25, 0.2709], ["Ga", 0.0, 0.5, 0.2709], ["In", 0.25, 0.75, 0.2709], ["Ga", 0.5, 0.0, 0.2709], ["In", 0.75, 0.25, 0.2709], ["Ga", 0.5, 0.5, 0.2709], ["In", 0.75, 0.75, 0.2709], ["As", 0.1151, 0.375, 0.2258], ["As", 0.385, 0.125, 0.2258], ["As", 0.1151, 0.875, 0.2258], ["As", 0.385, 0.625, 0.2258], ["As", 0.6151, 0.375, 0.2258], ["As", 0.885, 0.125, 0.2258], ["As", 0.6151, 0.875, 0.2258], ["As", 0.885, 0.625, 0.2258], ["Ga", 0.0, 0.25, 0.1806], ["In", 0.25, 0.0, 0.1806], ["Ga", 0.0, 0.75, 0.1806], ["In", 0.25, 0.5, 0.1806], ["Ga", 0.5, 0.25, 0.1806], ["In", 0.75, 0.0, 0.1806], ["Ga", 0.5, 0.75, 0.1806], ["In", 0.75, 0.5, 0.1806], ["As", 0.1151, 0.125, 0.1355], ["As", 0.385, 0.375, 0.1355], ["As", 0.1151, 0.625, 0.1355], ["As", 0.385, 0.875, 0.1355], ["As", 0.6151, 0.125, 0.1355], ["As", 0.885, 0.375, 0.1355], ["As", 0.6151, 0.625, 0.1355], ["As", 0.885, 0.875, 0.1355], ["Ga", 0.9976, 0.9991, 0.0902], ["In", 0.2513, 0.2494, 0.092], ["Ga", 0.9996, 0.5014, 0.0896], ["In", 0.251, 0.7493, 0.0901], ["Ga", 0.4987, 0.0007, 0.0907], ["In", 0.7479, 0.2497, 0.0903], ["Ga", 0.5023, 0.4995, 0.0906], ["In", 0.7531, 0.7456, 0.0896], ["As", 0.1129, 0.3679, 0.0455], ["As", 0.3884, 0.1283, 0.0456], ["As", 0.1193, 0.878, 0.0452], ["As", 0.3841, 0.6197, 0.0446], ["As", 0.6165, 0.3767, 0.0448], ["As", 0.864, 0.107, 0.0458], ["As", 0.6105, 0.8698, 0.0443], ["As", 0.8888, 0.6259, 0.0413], ["Ga", 0.9917, 0.2307, 0.0087], ["In", 0.2254, 0.0357, 0.0038], ["Ga", 0.9968, 0.7668, 0.9983], ["In", 0.2745, 0.4651, 0.0039], ["Ga", 0.4994, 0.2546, 0.0002], ["In", 0.7598, 0.951, 0.9942], ["Ga", 0.5135, 0.7312, 0.0006], ["In", 0.745, 0.5033, 0.9983], ["O", 0.1422, 0.662, 0.8802], ["O", 0.5375, 0.2501, 0.494], ["O", 0.2995, 0.0591, 0.9473], ["Ti", 0.1942, 0.0569, 0.8137], ["Ti", 0.8782, 0.3763, 0.9249], ["O", 0.6837, 0.7181, 0.6925], ["O", 0.3009, 0.1885, 0.4987], ["Ti", 0.1138, 0.5732, 0.9254], ["Ti", 0.3097, 0.6288, 0.7651], ["O", 0.9081, 0.3368, 0.5426], ["O", 0.8423, 0.7321, 0.7747], ["Ti", 0.8233, 0.268, 0.6218], ["Ti", 0.5512, 0.6226, 0.9268], ["O", 0.4415, 0.6332, 0.7377], ["Ti", 0.0915, 0.4296, 0.7644], ["O", 0.6543, 0.8342, 0.5107], ["O", 0.8567, 0.933, 0.4776], ["O", 0.5343, 0.0337, 0.7924], ["O", 0.1383, 0.1063, 0.8673], ["O", 0.2384, 0.0237, 0.5529], ["O", 0.7471, 0.971, 0.7719], ["O", 0.4635, 0.0589, 0.6341], ["Ti", 0.4689, 0.1378, 0.5237], ["Ti", 0.6947, 0.106, 0.7948], ["Ti", 0.0334, 0.1808, 0.7395], ["O", 0.4953, 0.7497, 0.6579], ["O", 0.5057, 0.8836, 0.7232], ["Ti", 0.636, 0.3984, 0.651], ["Ti", 0.0707, 0.6546, 0.5426], ["Ti", 0.7413, 0.983, 0.5062], ["N", 0.3667, 0.6099, 0.5988], ["O", 0.7573, 0.2541, 0.902], ["O", 0.2582, 0.7042, 0.6543], ["N", 0.8821, 0.0356, 0.9045], ["O", 0.284, 0.8521, 0.8918], ["Ti", 0.9339, 0.1815, 0.5392], ["O", 0.767, 0.6272, 0.5177], ["N", 0.4407, 0.1211, 0.7164], ["O", 0.0783, 0.0758, 0.7796], ["O", 0.0814, 0.974, 0.61], ["O", 0.9173, 0.2841, 0.7441], ["O", 0.244, 0.2104, 0.8119], ["O", 0.6218, 0.705, 0.8893], ["O", 0.5991, 0.1846, 0.9652], ["O", 0.9961, 0.4791, 0.9174], ["Ti", 0.5672, 0.848, 0.906], ["O", 0.0661, 0.5968, 0.6376], ["N", 0.112, 0.6308, 0.4879], ["Ti", 0.3476, 0.0617, 0.6712], ["O", 0.9076, 0.4639, 0.4725], ["Ti", 0.9916, 0.0072, 0.9462], ["O", 0.997, 0.5505, 0.7697], ["O", 0.7728, 0.7093, 0.6032], ["O", 0.7915, 0.9326, 0.5609], ["Ti", 0.4303, 0.9927, 0.7495], ["Ti", 0.4985, 0.0346, 0.8492], ["O", 0.9062, 0.3163, 0.9737], ["Ti", 0.2225, 0.5647, 0.6211], ["Ti", 0.0121, 0.9838, 0.6587], ["O", 0.3616, 0.3402, 0.7143], ["Ti", 0.3834, 0.7603, 0.6206], ["O", 0.6115, 0.6137, 0.9805], ["O", 0.1544, 0.5166, 0.5701], ["O", 0.8325, 0.1471, 0.8194], ["Ti", 0.7601, 0.9991, 0.6123], ["Ti", 0.5133, 0.5757, 0.5862], ["O", 0.0235, 0.1145, 0.6896], ["O", 0.3177, 0.9591, 0.7923], ["O", 0.8644, 0.9608, 0.65], ["O", 0.2455, 0.3397, 0.8843], ["O", 0.0743, 0.8666, 0.6877], ["O", 0.5332, 0.3011, 0.6352], ["Ti", 0.0364, 0.4051, 0.5732], ["O", 0.8802, 0.5684, 0.6946], ["O", 0.33, 0.7088, 0.8139], ["O", 0.7049, 0.8795, 0.9355], ["O", 0.5813, 0.56, 0.469], ["Ti", 0.1354, 0.2711, 0.8556], ["O", 0.1564, 0.8932, 0.8355], ["O", 0.5524, 0.7235, 0.5766], ["Ti", 0.3024, 0.3223, 0.7709], ["N", 0.1632, 0.2742, 0.7395], ["O", 0.3972, 0.7528, 0.4977], ["Ti", 0.4785, 0.8363, 0.5298], ["Ti", 0.5537, 0.7387, 0.7244], ["O", 0.4535, 0.9783, 0.4994], ["O", 0.1654, 0.7661, 0.567], ["N", 0.6714, 0.217, 0.7545], ["Ti", 0.5378, 0.1608, 0.6049], ["Ti", 0.8248, 0.8864, 0.8957], ["Ti", 0.2465, 0.009, 0.9014], ["O", 0.8038, 0.1391, 0.513], ["O", 0.9556, 0.5339, 0.5522], ["N", 0.2462, 0.4751, 0.7735], ["O", 0.3812, 0.8593, 0.5733], ["Ti", 0.1056, 0.8099, 0.8807], ["O", 0.2228, 0.7252, 0.7362], ["O", 0.0709, 0.1173, 0.979], ["O", 0.3877, 0.3444, 0.9739], ["Ti", 0.5499, 0.4174, 0.4987], ["O", 0.7384, 0.8787, 0.8503], ["Ti", 0.3263, 0.8461, 0.8358], ["Ti", 0.5196, 0.2614, 0.7337], ["Ti", 0.3716, 0.3829, 0.9169], ["Ti", 0.6031, 0.1857, 0.9096], ["O", 0.104, 0.264, 0.5587], ["Ti", 0.2319, 0.3216, 0.6859], ["O", 0.7855, 0.3239, 0.674], ["O", 0.6227, 0.1412, 0.8486], ["N", 0.4827, 0.7649, 0.9438], ["O", 0.6146, 0.7569, 0.7759], ["O", 0.2439, 0.43, 0.6439], ["O", 0.0893, 0.436, 0.7017], ["Ti", 0.833, 0.4755, 0.5175], ["O", 0.255, 0.1815, 0.6621], ["N", 0.9181, 0.8881, 0.9717], ["O", 0.9788, 0.2672, 0.8841], ["O", 0.708, 0.3835, 0.502], ["O", 0.0738, 0.3531, 0.8143], ["O", 0.4548, 0.2965, 0.7819], ["O", 0.5155, 0.4612, 0.5482], ["N", 0.0442, 0.1029, 0.5032], ["Ti", 0.9902, 0.4963, 0.6656], ["O", 0.2844, 0.906, 0.6391], ["O", 0.5876, 0.0815, 0.5562], ["O", 0.5516, 0.025, 0.9048], ["O", 0.9438, 0.7532, 0.5436], ["O", 0.4105, 0.419, 0.4654], ["O", 0.9015, 0.1468, 0.5928], ["O", 0.4227, 0.2064, 0.5694], ["O", 0.968, 0.3773, 0.6237], ["O", 0.7635, 0.4706, 0.9367], ["O", 0.0799, 0.6777, 0.9633], ["Ti", 0.7651, 0.3335, 0.7334], ["Ti", 0.2186, 0.8232, 0.692], ["O", 0.4812, 0.2758, 0.9019], ["Ti", 0.7384, 0.8309, 0.7938], ["O", 0.4838, 0.8747, 0.8529], ["O", 0.6481, 0.058, 0.4661], ["O", 0.4544, 0.5094, 0.9089], ["O", 0.6564, 0.8983, 0.6298], ["O", 0.1099, 0.9304, 0.9231], ["Ti", 0.7968, 0.7603, 0.5526], ["Ti", 0.8615, 0.5916, 0.7497], ["O", 0.5996, 0.5449, 0.6329], ["O", 0.6058, 0.3813, 0.7082], ["O", 0.295, 0.955, 0.7123], ["O", 0.7305, 0.3655, 0.6008], ["Ti", 0.8622, 0.1707, 0.8724], ["O", 0.9512, 0.8027, 0.8835], ["O", 0.7707, 0.4699, 0.7609], ["Ti", 0.6517, 0.7453, 0.6388], ["Ti", 0.2072, 0.9074, 0.5868], ["Ti", 0.1783, 0.1485, 0.5295], ["O", 0.3472, 0.0558, 0.8601], ["O", 0.7033, 0.1444, 0.6242], ["O", 0.2405, 0.4937, 0.9429]]}, "definitions": "The barrier for holes is the channel's valence edge less the insulator's, and that for electrons is the insulator's conduction edge less the channel's. By our own rule, the glass's valence edge passes over one filled level for every 20 anions, which in oxides usually puts it 0.2 to 0.7 eV under the highest, and with nitrogen can put it further. Its conduction edge passes over up to as many empty levels that are spread over fewer than ten atoms.", "run_times": ["r²SCAN and HSE06 on the channel's crystal in our DFT code (8 atoms): 279 s on 16 vCPUs (AMD EPYC).", "melt, quench and vibrations of the glass with PET-MAD, 6 runs (105 atoms): 2,280 to 2,873 s each on 4 vCPUs (AMD EPYC).", "r²SCAN relaxation of the glass in our DFT code, 6 runs (105 atoms): 161 to 489 s each on 16 vCPUs (AMD EPYC).", "levels of the glass in our DFT code, once with HSE06 and twice with dielectric-dependent PBE0, 6 runs (105 atoms): 326 to 529 s each on 16 vCPUs (AMD EPYC, Intel Xeon).", "melt and quench of the insulator on the channel with PET-MAD, 10 runs (245 atoms): 567 to 1,699 s each on 16 vCPUs (AMD EPYC, Intel Xeon).", "r²SCAN relaxation of the stack in our DFT code, 10 runs (245 atoms): 307 to 606 s each on 16 vCPUs (AMD EPYC, Intel Xeon)."]}